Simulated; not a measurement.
{"formula": "LiCa2C3H", "space_group": "P4/mbm", "property": "self-trapping of a carrier as a small polaron", "of": {"carrier": "electron"}, "method": {"name": "r²SCAN supercell at one k-point, searched from several distortions in PBEsol, with the carrier's self-interaction avoided by taking its energy from an orbital of the distorted, neutral cell and its forces from a run with a twentieth of it", "program": "VASP 6.6.1, with our DFT code for the permittivities", "known_error": "In 34 cases in oxides and halides, of which only three were free holes, it agreed with measurement on whether a carrier traps itself."}, "notes": ["A starting distortion around a single atom was calculated for Ca, and for no other element.", "Only a few of the crystal's bonds and sites were distorted, so a trap elsewhere isn't ruled out.", "The remaining notes are on the crystal's structure and ground state.", "The gap in r²SCAN is typically 20 to 30% too narrow, by our tests."], "structure": {"cell": {"a": 6.792, "c": 3.75}, "sites": [["Li", "2a", 0, 0, 0], ["Ca", "4h", 0.1815, 0.6815, 0.5], ["C", "2d", 0, 0.5, 0], ["C", "4g", 0.3624, 0.8624, 0], ["H", "2b", 0, 0, 0.5]], "relaxed_in": "r²SCAN", "starting_structure": "a measured one from the Crystallography Open Database"}, "values": {"trapping_energy_eV": 0.0}, "ground_state": {"method": "r²SCAN", "program": "our DFT code", "energy_above_hull_meV_per_atom": 0, "magnetic_order": "none"}, "notes_on_the_results": {"notes": ["The supercell has 56 atoms, and its images lie 9.6 Å apart. In that cell, at one mean-value k-point, away from Γ, VASP relaxed two starting distortions with PBEsol, in which none bound the electron, and then the likeliest of them with r²SCAN. In r²SCAN, at that k-point, the undistorted cell's lowest empty orbital is 68% on Ca, 24% on C and 7% on Li, counting only what lies within spheres about the atoms, which would miss much of it if it is s-like.", "No self-trapped electron was found. From the likeliest starting structure it spread too far to count as localised in both functionals, even when the forces that it exerts on the atoms were artificially increased. So the trapping energy is given as 0. A large polaron, wider than the cell, isn't ruled out."]}, "run_times": {"this_property": ["Our DFT code, r²SCAN single point (14 atoms, 48 k-points): 9 s on 4 vCPUs (Intel Xeon).", "Our DFT code, r²SCAN DFPT Γ-point phonons, permittivity and Born charges with their ground state (14 atoms, 80 k-points, further k-points of its own for the field's response): 19 s on 16 vCPUs (AMD EPYC).", "Our DFT code, r²SCAN DFPT Γ-point phonons with their ground state (14 atoms, 350 k-points): 35 s on 16 vCPUs (AMD EPYC).", "pydefect, finite-size charge corrections: 3 s on 4 vCPUs (AMD EPYC)."]}}